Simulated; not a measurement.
{"material": "amorphous Al₄₁Si₃₂Ba₂₇ oxynitride with 19% N", "nominal_atomic_percent": {"Al": 17.14, "Ba": 11.28, "N": 11.06, "O": 47.15, "Si": 13.37}, "how_its_cells_were_made": "The learned potential PET-MAD-S 1.6 cooled 6 melts of about 99 atoms (starting temperature 4000 to 4300 K) at 88 to 95 K/ps, with its pressure corrected to DFT's, to 45% of their starting temperature, and then to 300 K in a few ps. VASP, in r²SCAN+rVV10 without spin, then relaxed each glass's atoms and volume at 0 K. Springs kept the hot anions from pairing. So fast a quench leaves more disorder than a real glass has, and the composition may really crystallise or unmix.", "cell": "Number 2 of 6. One cell's values scatter about the glass's.", "atoms_in_the_cell": {"Al": 17, "Ba": 11, "N": 11, "O": 48, "Si": 14}, "structure": {"method": "A learned potential's quench, last relaxed in r²SCAN+rVV10 by our DFT code.", "cubic_cell_side_angstrom": 11.54, "positions_angstrom": {"Al": [[2.0, 8.93, 0.11], [4.07, 6.83, 9.91], [10.65, 8.96, 1.46], [5.81, 3.05, 2.73], [6.57, 10.01, 5.14], [4.16, 9.4, 3.48], [4.57, 3.68, 11.37], [10.61, 1.99, 4.01], [4.39, 4.36, 5.11], [6.47, 1.46, 0.48], [8.98, 0.18, 0.82], [5.18, 7.43, 5.14], [6.72, 0.33, 7.86], [2.8, 4.79, 7.58], [4.93, 1.06, 9.92], [7.06, 3.07, 9.29], [6.49, 5.96, 10.3]], "Ba": [[10.2, 10.41, 6.68], [7.21, 9.47, 10.18], [0.29, 7.3, 9.31], [8.17, 7.31, 3.35], [0.93, 1.87, 1.13], [3.49, 5.98, 1.86], [3.58, 10.45, 7.45], [2.75, 0.79, 4.49], [10.69, 3.87, 9.04], [7.62, 6.09, 6.94], [7.45, 1.94, 5.18]], "N": [[7.3, 10.69, 3.52], [5.6, 11.16, 9.07], [9.89, 0.02, 10.77], [6.4, 2.26, 7.76], [9.65, 10.49, 1.96], [5.96, 2.58, 10.68], [4.86, 10.33, 2.03], [3.75, 2.03, 8.86], [2.01, 5.9, 6.39], [2.79, 3.34, 11.22], [0.15, 9.25, 11.48]], "O": [[9.71, 7.39, 1.19], [9.06, 4.7, 1.05], [10.62, 1.16, 8.37], [8.35, 11.51, 8.53], [9.99, 3.06, 5.31], [7.16, 11.1, 6.34], [6.04, 1.32, 2.28], [0.7, 1.73, 3.69], [1.8, 3.95, 8.67], [1.18, 1.72, 9.71], [4.77, 0.64, 0.1], [7.51, 3.51, 2.82], [5.73, 7.39, 9.55], [2.23, 8.21, 1.69], [4.02, 7.91, 6.36], [8.68, 2.34, 9.62], [8.31, 1.94, 0.87], [4.46, 1.14, 6.35], [4.83, 5.43, 10.82], [2.98, 10.34, 11.45], [0.13, 4.96, 4.67], [2.74, 7.61, 10.69], [7.62, 6.58, 11.46], [5.47, 5.71, 5.33], [1.33, 0.47, 7.15], [10.23, 5.14, 7.01], [11.51, 8.65, 2.95], [9.61, 0.5, 4.3], [7.18, 11.28, 0.77], [9.32, 9.42, 4.58], [5.18, 3.06, 4.31], [2.85, 4.63, 4.24], [0.53, 10.75, 9.3], [4.06, 3.78, 6.82], [2.42, 9.5, 3.9], [10.08, 2.73, 2.49], [10.09, 5.88, 10.5], [1.76, 8.42, 7.58], [8.99, 5.49, 4.8], [4.84, 10.16, 4.9], [6.73, 8.24, 5.47], [1.72, 6.9, 3.84], [2.81, 0.56, 1.91], [4.98, 3.9, 1.53], [3.37, 6.31, 8.37], [7.22, 4.82, 9.2], [4.72, 7.72, 3.47], [9.98, 9.21, 9.3]], "Si": [[2.73, 7.28, 7.06], [2.48, 2.8, 9.69], [10.88, 10.16, 10.29], [3.78, 11.22, 1.0], [9.18, 6.15, 0.24], [4.68, 2.27, 7.44], [1.51, 8.39, 3.15], [6.31, 11.15, 2.27], [10.23, 4.69, 5.45], [9.33, 0.88, 9.39], [1.62, 5.58, 4.79], [0.67, 0.66, 8.56], [9.06, 10.64, 3.56], [8.75, 3.29, 1.81]]}}, "density": {"method": "The volume that VASP's r²SCAN+rVV10 gave after the learned potential's quench.", "known_error": "It was 4% from the measured density (root mean square) in 45 oxide glasses and dense films.", "g_per_cm3": 3.55}, "thermal_conductivity": {"method": "Calculated by the harmonic theory of Allen and Feldman, in r²SCAN+rVV10 without spin, by our plane-wave PAW DFT code. That relaxed the cell's atoms again at its volume, to 0.003 eV/Å, and found its force constants by perturbation theory, at 500 eV and Γ. They were interpolated to 4×4×4 wavevectors, with the long-ranged forces of the Born charges. A mode's diffusivity sums its couplings to the others by the heat flux, and we gave that sum's delta function a Gaussian's standard deviation of 1.3 meV, which is four spacings of the lower half of the modes. The modes have Bose–Einstein statistics, and the structure is frozen at every temperature. Anharmonicity, the long free paths of sound waves, any electrons' heat and a film's interfaces are left out.", "known_error": "It usually reads low, and it failed its check on films. For about 55 bulk oxide glasses at room temperature, it gave a median 0.8 of the measured value, and 0.65 to 1.1 for eight in ten. About a quarter of those were measured as diffusivities, which we multiplied by our own heat capacities. For 19 oxide and nitride films the median was 0.8 too, but that range was 0.5 to 1.6, and it predicted the changes between one laboratory's films no better than assuming none. In–Zn and In–Ga–Zn oxides read 0.45 to 0.75, and no oxide of Hf or Zr could be checked. Other temperatures are nearly unchecked, and the cold values can be much lower still, as Si₃N₄'s was at 100 K.", "at_300_k_w_per_m_k": 0.702, "along_x_y_and_z_at_300_k_w_per_m_k": [0.743, 0.688, 0.674], "by_temperature_w_per_m_k": {"100 K": 0.343, "150 K": 0.482, "200 K": 0.581, "250 K": 0.651, "300 K": 0.702, "400 K": 0.768, "500 K": 0.808, "600 K": 0.832}}, "dielectric_response": {"method": "Perturbation theory in r²SCAN+rVV10 by our DFT code, on a shifted 2×2×2 mesh, with the ions' part from the harmonic modes at Γ. One soft mode can dominate that part in a cell.", "known_error": "These weren't themselves checked against measurements. In 356 oxide cells both constants were a median 2% above those of a method in VASP, whose static constant erred by about 25% against measured oxides. That one was 1.6 to 1.8 times too high for five of nine films with much La or Zr, and only 0.4 to 0.6 of the four highest measured constants, those of Nb₂O₅, SrTa₂O₆, LaLuO₃ and a bismuth borate.", "electronic_dielectric_constant": 2.87, "static_dielectric_constant": 9.19, "mean_born_charges_e": {"Al": 2.53, "Ba": 2.63, "N": -2.17, "O": -1.89, "Si": 3.05}}, "run_times": ["r²SCAN+rVV10 relaxation, perturbation theory with a field and Allen–Feldman sums in our DFT code (101 atoms): 541 s on 16 vCPUs (AMD EPYC)."]}